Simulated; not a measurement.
{"series": "Wet etching by H₂O₂, as an oxidant, with 3 further water molecules: Si–SiH₃, with H or SiH₃ on the centre", "what_changes": "the number of SiH₃ groups on the centre", "about": "These values are gathered from the members' own records, and the series may have further members that aren't given here. A pair of members is compared in the methods that have both. The methods disagree on it if two put it in opposite orders, each by more than any stated margin, and it's otherwise too close to tell if one is within that margin. Signs are counted likewise. A percentage is null where the mean size is within the margin. Agreement between methods doesn't show that they're right.", "quantities": [{"quantity": "the free-energy barrier at 25 °C, in kJ/mol, as the largest rise from the separate reactants, their complex or an intermediate", "methods_and_checks": ["Each cluster is a free molecule, whose name gives the bond that breaks after a dash, or as atoms 1 and 2 of its SMILES, and one step's rate isn't a film's etch rate. The functionals' values are def2-TZVPD single points by PySCF 2.15.1, in SMD water unless another continuum is named, on B3LYP-D4's structures, which a learned potential proposed, and with B3LYP-D4's vibrations. Any CCSD(T) is Psi4 1.11's DLPNO, with MP2's correction to the basis limit and ωB97M-V's solvation. The separate reactants are the cluster alone, and the etchant with its waters, each at 1 mol/L but for water, which is pure. Every method's barrier is along the path whose top is the lowest found by ωB97M-V, though it may start from a minimum beside that path, and every method's highest free energy is on that same path, which needn't be the lowest by the other methods. These calculations missed their check against measurements. ωB97M-V's barriers are 13 kJ/mol (17%) off on average for molecules in water, and order 49 of 53 clearly different pairs rightly, but its differences are about as far off as the measured ones are large. Against films' etch rates it's 27 kJ/mol (30%) off for Si, Ge and their compounds, and 44 (54%) too low for metals' oxides. It orders only 24 of 35 clear pairs of films rightly, and wrongly makes nitride faster than silica in dilute HF, and Ge slower than Si in H₂O₂.", "In our oxidations by peroxides, ωB97M-V is on average 14 kJ/mol (about 12% of the barrier) above CCSD(T) at 100 highest saddles whose O–O is over 1.7 Å, by up to 49, but on average level with it at 292 shorter ones. So a barrier with a long O–O is probably too high, and its choice between two mechanisms with unlike O–O lengths is unreliable.", "The products' complex is the lowest oxidised form that was found, which may lie further steps beyond the last saddle."], "members": [{"member": "SiH₃–SiH₃", "note": "Oxidation in several steps.", "ωB97M-V": 137.9, "PBE0-D3(BJ)": 122.2, "r²SCAN-D4": 89.6, "LC-ωPBE-D3(BJ)": 157.5, "CCSD(T)": 143.1, "ωB97M-V in C-PCM": 144.6}, {"member": "SiH₂(SiH₃)–SiH₃", "note": "Oxidation in several steps.", "ωB97M-V": 134.6, "PBE0-D3(BJ)": 119.3, "r²SCAN-D4": 95.1, "LC-ωPBE-D3(BJ)": 153.9, "CCSD(T)": 140.4, "ωB97M-V in C-PCM": 144.3}, {"member": "SiH(SiH₃)₂–SiH₃", "note": "Oxidation in several steps.", "ωB97M-V": 132.2, "PBE0-D3(BJ)": 118.8, "r²SCAN-D4": 86.1, "LC-ωPBE-D3(BJ)": 152.5, "CCSD(T)": 137.5, "ωB97M-V in C-PCM": 139.4}, {"member": "Si(SiH₃)₃–SiH₃", "note": "Oxidation in several steps.", "ωB97M-V": 128.5, "PBE0-D3(BJ)": 115.2, "r²SCAN-D4": 87.5, "LC-ωPBE-D3(BJ)": 148.1, "ωB97M-V in C-PCM": 140.7}], "agreement": {"margin": 4.0, "all methods": {"on_each_member's_sign": {"agree": 4, "disagree": 0}, "on_each_pair's_order": {"agree": 0, "disagree": 0, "too_close_to_tell": 6}}, "PBE0-D3(BJ) against ωB97M-V": {"on_each_member's_sign": {"agree": 4, "disagree": 0}, "on_each_pair's_order": {"agree": 2, "disagree": 0, "too_close_to_tell": 4}, "mean_difference": -14.4, "mean_absolute_difference_as_percent_of_the_mean_size": 10.8, "mean_absolute_difference_in_changes_between_members_as_percent_of_their_mean_size": 29.7}, "r²SCAN-D4 against ωB97M-V": {"on_each_member's_sign": {"agree": 4, "disagree": 0}, "on_each_pair's_order": {"agree": 1, "disagree": 0, "too_close_to_tell": 5}, "mean_difference": -43.7, "mean_absolute_difference_as_percent_of_the_mean_size": 32.8, "mean_absolute_difference_in_changes_between_members_as_percent_of_their_mean_size": 102.9}, "LC-ωPBE-D3(BJ) against ωB97M-V": {"on_each_member's_sign": {"agree": 4, "disagree": 0}, "on_each_pair's_order": {"agree": 3, "disagree": 0, "too_close_to_tell": 3}, "mean_difference": 19.7, "mean_absolute_difference_as_percent_of_the_mean_size": 14.8, "mean_absolute_difference_in_changes_between_members_as_percent_of_their_mean_size": 9.8}, "ωB97M-V in C-PCM against ωB97M-V": {"on_each_member's_sign": {"agree": 4, "disagree": 0}, "on_each_pair's_order": {"agree": 1, "disagree": 0, "too_close_to_tell": 5}, "mean_difference": 8.95, "mean_absolute_difference_as_percent_of_the_mean_size": 6.7, "mean_absolute_difference_in_changes_between_members_as_percent_of_their_mean_size": 62.1}, "CCSD(T) against ωB97M-V": {"on_each_member's_sign": {"agree": 3, "disagree": 0}, "on_each_pair's_order": {"agree": 1, "disagree": 0, "too_close_to_tell": 2}, "mean_difference": 5.43, "mean_absolute_difference_as_percent_of_the_mean_size": 4.0, "mean_absolute_difference_in_changes_between_members_as_percent_of_their_mean_size": null}}}, {"quantity": "the path's highest free energy above the separate reactants at 25 °C, in kJ/mol", "methods_and_checks": ["Each cluster is a free molecule, whose name gives the bond that breaks after a dash, or as atoms 1 and 2 of its SMILES, and one step's rate isn't a film's etch rate. The functionals' values are def2-TZVPD single points by PySCF 2.15.1, in SMD water unless another continuum is named, on B3LYP-D4's structures, which a learned potential proposed, and with B3LYP-D4's vibrations. Any CCSD(T) is Psi4 1.11's DLPNO, with MP2's correction to the basis limit and ωB97M-V's solvation. The separate reactants are the cluster alone, and the etchant with its waters, each at 1 mol/L but for water, which is pure. Every method's barrier is along the path whose top is the lowest found by ωB97M-V, though it may start from a minimum beside that path, and every method's highest free energy is on that same path, which needn't be the lowest by the other methods. These calculations missed their check against measurements. ωB97M-V's barriers are 13 kJ/mol (17%) off on average for molecules in water, and order 49 of 53 clearly different pairs rightly, but its differences are about as far off as the measured ones are large. Against films' etch rates it's 27 kJ/mol (30%) off for Si, Ge and their compounds, and 44 (54%) too low for metals' oxides. It orders only 24 of 35 clear pairs of films rightly, and wrongly makes nitride faster than silica in dilute HF, and Ge slower than Si in H₂O₂.", "In our oxidations by peroxides, ωB97M-V is on average 14 kJ/mol (about 12% of the barrier) above CCSD(T) at 100 highest saddles whose O–O is over 1.7 Å, by up to 49, but on average level with it at 292 shorter ones. So a barrier with a long O–O is probably too high, and its choice between two mechanisms with unlike O–O lengths is unreliable.", "The products' complex is the lowest oxidised form that was found, which may lie further steps beyond the last saddle."], "members": [{"member": "SiH₃–SiH₃", "ωB97M-V": 137.9, "PBE0-D3(BJ)": 122.2, "r²SCAN-D4": 89.6, "LC-ωPBE-D3(BJ)": 157.5, "CCSD(T)": 143.1, "ωB97M-V in C-PCM": 144.6}, {"member": "SiH₂(SiH₃)–SiH₃", "ωB97M-V": 134.6, "PBE0-D3(BJ)": 119.3, "r²SCAN-D4": 95.1, "LC-ωPBE-D3(BJ)": 153.9, "CCSD(T)": 140.4, "ωB97M-V in C-PCM": 144.3}, {"member": "SiH(SiH₃)₂–SiH₃", "ωB97M-V": 132.2, "PBE0-D3(BJ)": 118.8, "r²SCAN-D4": 86.1, "LC-ωPBE-D3(BJ)": 152.5, "CCSD(T)": 137.5, "ωB97M-V in C-PCM": 139.4}, {"member": "Si(SiH₃)₃–SiH₃", "ωB97M-V": 128.5, "PBE0-D3(BJ)": 115.2, "r²SCAN-D4": 87.5, "LC-ωPBE-D3(BJ)": 148.1, "ωB97M-V in C-PCM": 140.7}], "agreement": {"margin": 4.0, "all methods": {"on_each_member's_sign": {"agree": 4, "disagree": 0}, "on_each_pair's_order": {"agree": 0, "disagree": 0, "too_close_to_tell": 6}}, "PBE0-D3(BJ) against ωB97M-V": {"on_each_member's_sign": {"agree": 4, "disagree": 0}, "on_each_pair's_order": {"agree": 2, "disagree": 0, "too_close_to_tell": 4}, "mean_difference": -14.4, "mean_absolute_difference_as_percent_of_the_mean_size": 10.8, "mean_absolute_difference_in_changes_between_members_as_percent_of_their_mean_size": 29.7}, "r²SCAN-D4 against ωB97M-V": {"on_each_member's_sign": {"agree": 4, "disagree": 0}, "on_each_pair's_order": {"agree": 1, "disagree": 0, "too_close_to_tell": 5}, "mean_difference": -43.7, "mean_absolute_difference_as_percent_of_the_mean_size": 32.8, "mean_absolute_difference_in_changes_between_members_as_percent_of_their_mean_size": 102.9}, "LC-ωPBE-D3(BJ) against ωB97M-V": {"on_each_member's_sign": {"agree": 4, "disagree": 0}, "on_each_pair's_order": {"agree": 3, "disagree": 0, "too_close_to_tell": 3}, "mean_difference": 19.7, "mean_absolute_difference_as_percent_of_the_mean_size": 14.8, "mean_absolute_difference_in_changes_between_members_as_percent_of_their_mean_size": 9.8}, "ωB97M-V in C-PCM against ωB97M-V": {"on_each_member's_sign": {"agree": 4, "disagree": 0}, "on_each_pair's_order": {"agree": 1, "disagree": 0, "too_close_to_tell": 5}, "mean_difference": 8.95, "mean_absolute_difference_as_percent_of_the_mean_size": 6.7, "mean_absolute_difference_in_changes_between_members_as_percent_of_their_mean_size": 62.1}, "CCSD(T) against ωB97M-V": {"on_each_member's_sign": {"agree": 3, "disagree": 0}, "on_each_pair's_order": {"agree": 1, "disagree": 0, "too_close_to_tell": 2}, "mean_difference": 5.43, "mean_absolute_difference_as_percent_of_the_mean_size": 4.0, "mean_absolute_difference_in_changes_between_members_as_percent_of_their_mean_size": null}}}, {"quantity": "the free energy of the whole reaction with the neutral reagent, between separate molecules with no explicit water at 25 °C, in kJ/mol", "methods_and_checks": ["Each cluster is a free molecule, whose name gives the bond that breaks after a dash, or as atoms 1 and 2 of its SMILES, and one step's rate isn't a film's etch rate. The functionals' values are def2-TZVPD single points by PySCF 2.15.1, in SMD water unless another continuum is named, on B3LYP-D4's structures, which a learned potential proposed, and with B3LYP-D4's vibrations. Any CCSD(T) is Psi4 1.11's DLPNO, with MP2's correction to the basis limit and ωB97M-V's solvation. The separate reactants are the cluster alone, and the etchant with its waters, each at 1 mol/L but for water, which is pure.", "Against eight measured equilibria, ωB97M-V's net reactions are 28 kJ/mol (109%) too favourable for the four in which HF replaces a borate's OH, and 6 (47%) off on average for the rest."], "members": [{"member": "SiH₃–SiH₃", "ωB97M-V": -502.7, "PBE0-D3(BJ)": -475.6, "r²SCAN-D4": -489.2, "LC-ωPBE-D3(BJ)": -490.9, "CCSD(T)": -512.1, "ωB97M-V in C-PCM": -504.9}, {"member": "SiH₂(SiH₃)–SiH₃", "ωB97M-V": -490.0, "PBE0-D3(BJ)": -463.2, "r²SCAN-D4": -476.5, "LC-ωPBE-D3(BJ)": -479.0, "CCSD(T)": -498.5, "ωB97M-V in C-PCM": -492.0}, {"member": "SiH(SiH₃)₂–SiH₃", "ωB97M-V": -477.9, "PBE0-D3(BJ)": -451.6, "r²SCAN-D4": -464.6, "LC-ωPBE-D3(BJ)": -467.2, "CCSD(T)": -485.8, "ωB97M-V in C-PCM": -480.0}, {"member": "Si(SiH₃)₃–SiH₃", "ωB97M-V": -464.9, "PBE0-D3(BJ)": -438.6, "r²SCAN-D4": -451.6, "LC-ωPBE-D3(BJ)": -453.8, "CCSD(T)": -471.8, "ωB97M-V in C-PCM": -466.9}], "agreement": {"margin": 4.0, "all methods": {"on_each_member's_sign": {"agree": 4, "disagree": 0}, "on_each_pair's_order": {"agree": 6, "disagree": 0}}, "PBE0-D3(BJ) against ωB97M-V": {"on_each_member's_sign": {"agree": 4, "disagree": 0}, "on_each_pair's_order": {"agree": 6, "disagree": 0}, "mean_difference": 26.6, "mean_absolute_difference_as_percent_of_the_mean_size": 5.5, "mean_absolute_difference_in_changes_between_members_as_percent_of_their_mean_size": 2.3}, "r²SCAN-D4 against ωB97M-V": {"on_each_member's_sign": {"agree": 4, "disagree": 0}, "on_each_pair's_order": {"agree": 6, "disagree": 0}, "mean_difference": 13.4, "mean_absolute_difference_as_percent_of_the_mean_size": 2.8, "mean_absolute_difference_in_changes_between_members_as_percent_of_their_mean_size": 0.6}, "LC-ωPBE-D3(BJ) against ωB97M-V": {"on_each_member's_sign": {"agree": 4, "disagree": 0}, "on_each_pair's_order": {"agree": 6, "disagree": 0}, "mean_difference": 11.1, "mean_absolute_difference_as_percent_of_the_mean_size": 2.3, "mean_absolute_difference_in_changes_between_members_as_percent_of_their_mean_size": 2.7}, "CCSD(T) against ωB97M-V": {"on_each_member's_sign": {"agree": 4, "disagree": 0}, "on_each_pair's_order": {"agree": 6, "disagree": 0}, "mean_difference": -8.18, "mean_absolute_difference_as_percent_of_the_mean_size": 1.7, "mean_absolute_difference_in_changes_between_members_as_percent_of_their_mean_size": 6.5}, "ωB97M-V in C-PCM against ωB97M-V": {"on_each_member's_sign": {"agree": 4, "disagree": 0}, "on_each_pair's_order": {"agree": 6, "disagree": 0}, "mean_difference": -2.08, "mean_absolute_difference_as_percent_of_the_mean_size": 0.4, "mean_absolute_difference_in_changes_between_members_as_percent_of_their_mean_size": 0.6}}}]}